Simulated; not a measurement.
{"formula": "C17H14CuN5S", "space_group": "P-1", "property": "spin–orbit splittings at the band edges", "method": {"name": "r²SCAN with spin–orbit coupling", "program": "dft", "known_error": "In our tests on 11 semiconductors with no atom heavier than tellurium, r²SCAN's split-off energies were typically 5% under the measured ones (in Carrier and Wei, arXiv:cond-mat/0403409), while its gaps are usually too narrow, and its spin splittings have had only one test against measurement (Sakano et al., arXiv:1205.3005)."}, "notes": ["The bands, and so the gap, were made self-consistent with spin–orbit coupling, with no atom moved.", "The crystal has an inversion, which with time reversal keeps every level twofold, so no band's spins are split.", "The remaining notes are on the crystal's structure and ground state.", "r²SCAN+rVV10 puts Cu's and Ag's filled d levels too high, so such a compound's gap is typically 0.6 to 1.1 eV too narrow, and can close."], "values": {"r²SCAN_gap_without_the_coupling_eV": 1.66, "r²SCAN_gap_with_the_coupling_eV": 1.65, "valence_top_at": "Γ", "conduction_bottom_at": "Γ", "valence_spin_splitting_meV": 0, "valence_spin_splitting_coefficient_α_eV_Å": 0, "conduction_spin_splitting_meV": 0, "conduction_spin_splitting_coefficient_α_eV_Å": 0}, "structure": {"cell": {"a": 7.349, "b": 9.634, "c": 12.337, "alpha": 85.67, "beta": 73.87, "gamma": 69.6}, "sites": [["Cu", "2i", 0.1626, 0.0887, 0.1516], ["C", "2i", 0.0134, 0.5219, 0.7662], ["C", "2i", 0.0517, 0.2352, 0.484], ["C", "2i", 0.0775, 0.8926, 0.3495], ["C", "2i", 0.0783, 0.1163, 0.5563], ["C", "2i", 0.0797, 0.3699, 0.748], ["C", "2i", 0.0829, 0.5741, 0.843], ["C", "2i", 0.1369, 0.6542, 0.4907], ["C", "2i", 0.1415, 0.7042, 0.9546], ["C", "2i", 0.1815, 0.9152, 0.6522], ["C", "2i", 0.2097, 0.2713, 0.8057], ["C", "2i", 0.2158, 0.474, 0.8994], ["C", "2i", 0.2658, 0.782, 0.3256], ["C", "2i", 0.2801, 0.3214, 0.8832], ["C", "2i", 0.2933, 0.6627, 0.3971], ["C", "2i", 0.3927, 0.5126, 0.0372], ["C", "2i", 0.4024, 0.9285, 0.9266], ["C", "2i", 0.4434, 0.9543, 0.4845], ["N", "2i", 0.0078, 0.0199, 0.2914], ["N", "2i", 0.0392, 0.7172, 0.8798], ["N", "2i", 0.242, 0.9911, 0.5596], ["N", "2i", 0.25, 0.5614, 0.97], ["N", "2i", 0.2866, 0.9734, 0.0142], ["H", "2i", 0.0265, 0.3267, 0.6892], ["H", "2i", 0.0928, 0.4023, 0.2752], ["H", "2i", 0.1717, 0.2419, 0.4115], ["H", "2i", 0.1403, 0.7953, 1.0011], ["H", "2i", 0.1634, 0.5593, 0.5448], ["H", "2i", 0.2547, 0.153, 0.7911], ["H", "2i", 0.282, 0.8129, 0.6753], ["H", "2i", 0.3505, 0.5975, 0.1023], ["H", "2i", 0.3765, 0.2442, 0.9297], ["H", "2i", 0.3849, 0.7901, 0.2533], ["H", "2i", 0.3824, 0.4106, 0.0795], ["H", "2i", 0.4385, 0.5741, 0.38], ["H", "2i", 0.4335, 0.9749, 0.3976], ["H", "2i", 0.4774, 0.1639, 0.5094], ["S", "2i", 0.4302, 0.1345, 0.1939]], "relaxed_in": "r²SCAN+rVV10", "starting_structure": "a measured one from the Crystallography Open Database"}, "ground_state": {"method": "r²SCAN+rVV10", "program": "dft", "energy_above_hull_meV_per_atom": 193, "magnetic_order": "none"}, "notes_on_the_results": {"notes": ["Without the coupling, neither edge is a threefold level that lies clear of the other bands, so no split-off energy is given."]}, "run_times": {"this_property": ["r²SCAN single point, 2 runs (76 atoms): 9 s (12 k-points) and 27 s (60 k-points) on 16 vCPUs (AMD EPYC).", "r²SCAN single point with band energies, 2 runs (76 atoms, 12 k-points): 11 s (bands at 7 k-points) and 41 s (bands at 94 k-points) on 16 vCPUs (AMD EPYC).", "r²SCAN+SOC single point with band energies (76 atoms, 12 k-points, with a search for the band edges over many further k-points): 41 s on 16 vCPUs (AMD EPYC).", "Together these used 34 vCPU-minutes."]}}